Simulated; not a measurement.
{"formula": "BaRuIrB2", "space_group": "I-4m2", "property": "electric field gradients and quadrupole couplings", "method": {"name": "r²SCAN", "program": "dft", "known_error": "These runs use's own PAW data, which differ from the ground state's."}, "notes": ["The gradients are for atoms at rest. Vzz is the tensor's principal value of largest size. A coupling is the size of eQVzz/h, for the isotope's tabulated quadrupole moment Q (Stone, IAEA, INDC(NDS)-0833, 2021).", "Spin–orbit coupling is left out, which can move the gradients at and beside Ir. In our tests it moved some heavy elements' by next to nothing, and Bi's in Bi₂Se₃ by over half."], "caution": "Some of these results are doubtful; see the notes after them.", "structure": {"cell": {"a": 4.006, "c": 11.219}, "sites": [["Ba", "2a", 0, 0, 0], ["Ru", "2c", 0, 0.5, 0.25], ["Ir", "2d", 0, 0.5, 0.75], ["B", "4e", 0, 0, 0.3063]], "relaxed_in": "r²SCAN", "starting_structure": "a calculated one from the Open Quantum Materials Database"}, "values": {"sites": {"Ba": {"Vzz_1e21_V_per_m2": -24.5, "asymmetry": 0.0, "isotope": "137Ba", "quadrupole_coupling_size_MHz": 140, "highest_NQR_line_MHz": 70.0}, "Ru": {"Vzz_1e21_V_per_m2": 13.4, "asymmetry": 0.0, "isotope": "101Ru", "quadrupole_coupling_size_MHz": 149, "highest_NQR_line_MHz": 44.8}, "Ir": {"Vzz_1e21_V_per_m2": 41.6, "asymmetry": 0.0, "Vzz_axis": "along c", "isotope": "191Ir", "quadrupole_coupling_size_MHz": 822, "highest_NQR_line_MHz": 411}, "B": {"Vzz_1e21_V_per_m2": 1.61, "asymmetry": 0.02, "isotope": "11B", "quadrupole_coupling_size_MHz": 1.58, "highest_NQR_line_MHz": 0.792}}}, "ground_state": {"method": "r²SCAN", "program": "dft", "energy_above_hull_meV_per_atom": 0, "magnetic_order": "none"}, "notes_on_the_results": {"notes": ["By Löwdin's projections in the DFT code, Ir's d orbitals hold 7.83 electrons, and dxy + dx²−y² − (dxz + dyz)/2 − dz² is −0.39, with z along the axis of Vzz. These counts move charge from anions to cations, so they compare only between sites with like neighbours, and to about 0.03 electron. A positive imbalance makes Vzz more positive, but uneven p orbitals, which aren't counted, often outweigh it.", "The gradient at Ir is less sure than the known error says.", "At Ba, Ru and B, a coarser mesh of k-points may change the gradient by up to a quarter, or by 0.04 × 10²¹ V/m² where it is small."]}, "run_times": {"this_property": ["r²SCAN single point with electric field gradients (5 atoms, 4,608 k-points): 61 s on 4 vCPUs (Intel Xeon).", "r²SCAN single point with electric field gradients on a coarser k-mesh as a check (5 atoms, 2,048 k-points): 37 s on 4 vCPUs (Intel Xeon).", "r²SCAN single point (5 atoms, 972 k-points): 14 s on 4 vCPUs (AMD EPYC).", "Together these used 7.5 vCPU-minutes."]}}